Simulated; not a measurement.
{"material": "amorphous La₄₇Ga₂₉W₁₄Si₁₀ oxide", "family": "optical oxide films and glasses", "design": {"base": "La", "second": "Ga", "second_percent": 29, "third": "W", "third_percent": 14, "fourth": "Si", "fourth_percent": 10}, "nominal_atomic_percent": {"Ga": 10.51, "La": 17.03, "O": 63.77, "Si": 3.62, "W": 5.07}, "method": "One cell of this glass, which learned potentials quenched from the melt and DFT then relaxed. One cell's values scatter about the glass's. Springs kept the hot anions from pairing. So fast a quench leaves more disorder than a real glass has, and the composition may really crystallise or unmix. VASP then calculated the cells in r²SCAN+rVV10 at one k-point, without spin. A cell counts as relaxed if no force is over 0.15 eV/Å. A learned potential proposes how the ions follow a strain or a field, and directions in which it slides are pinned. That can leave one cell's modulus a fifth too high. The moduli are Voigt's averages, an upper bound. Neighbours are counted within 1.32 times the cation's usual distance to its three nearest anions, and their means are over the cations. The mean bond length averages each kind of bond's median. The formation energy is from the elements' crystals and molecules, whose runs had their own cutoff and k-meshes, with no correction. The electrons' responses are plain r²SCAN's. The spectrum is of independent electrons on a finer mesh, with the empty bands raised by HSE06's shift. Tauc's line is fitted where α is 30,000 to 200,000 per cm, and no gap is given where it ends well below the cells' lowest transitions. The index is at 633 nm, from ε∞ in a finite field, with that spectrum's dispersion.", "check_against_measurements": {"summary": "Against measurements on dense films and bulk glasses of oxides and oxynitrides, this method's mean error, and its root-mean-square error in a change, were: density 1% low and 5% (45 cases); Young's modulus 18% low and 21% (29 cases); index 1% high and 3% (34 cases); dielectric constant κ 3% low and 37% (76 cases); Tauc gap 13% low and 23% (31 cases, and 1 with no value). Over amorphous materials of all sorts, they were 1% high and 2% for 50 bond lengths, and 1% high and 13% for 53 coordination numbers. No formation energy or thermal conductivity was compared.", "properties": {"density": {"bar": "met", "least_change_taken_as_resolved": "12%"}, "Young's modulus": {"bar": "missed, with an error in a change of 21% (23% among films), against a bar of 11% and 64% for predicting no change", "least_change_taken_as_resolved": "26%"}, "refractive index": {"bar": "missed, with an error in a change of 4.1% among films, against a bar of 3.5% and 19% for predicting no change", "least_change_taken_as_resolved": "7%"}, "dielectric constant κ": {"bar": "missed, with an error in a change of 37% (45% among films), against a bar of 15% and 90% for predicting no change", "least_change_taken_as_resolved": "57%"}, "Tauc gap": {"bar": "missed, with an error in a change of 23%, against a bar of 9% and 39% for predicting no change", "least_change_taken_as_resolved": "26%"}, "mean bond length": {"bar": "missed, with an error in a change of 2.7% among films, against a bar of 2% and 22% for predicting no change", "least_change_taken_as_resolved": "4%"}, "mean coordination number": {"bar": "missed, with an error in a change of 13% (15% among films), against a bar of 10% and 69% for predicting no change", "least_change_taken_as_resolved": "17%"}}}, "known_limit": "In the comparison with measurements, five of nine films with much La or Zr had a calculated κ of 1.6 to 1.8 times the measured one, though two of LaLuO₃ had a third too little. So a rise in κ that comes from adding either may not be real.", "atoms_in_the_cell": {"Ga": 10, "La": 18, "O": 65, "Si": 4, "W": 5}, "density_g_per_cm3": 5.92, "youngs_modulus_gpa": 72.072, "mean_coordination": 5.892, "mean_bond_length_angstrom": 2.24, "formation_energy_ev_per_atom": -3.006, "static_dielectric_constant": 16.82, "refractive_index": 1.971, "tauc_gap_ev": 4.549, "bulk_modulus_gpa": 73.998, "shear_modulus_gpa": 26.939, "electronic_dielectric_constant": 3.759, "hse06_gap_between_levels_at_gamma_ev": 4.185, "failures": [], "structure_from_the_learned_potential": {"cubic_cell_side_angstrom": 11.469, "positions_angstrom": {"Ga": [[1.38, 8.81, 4.4], [1.847, 9.0, 1.641], [0.312, 10.825, 6.352], [4.715, 2.201, 0.844], [4.139, 10.985, 2.382], [2.792, 6.275, 0.51], [11.393, 7.299, 6.469], [5.748, 5.082, 1.446], [8.901, 9.404, 9.929], [10.881, 9.583, 0.268]], "La": [[4.074, 11.045, 6.263], [5.435, 2.218, 4.132], [1.202, 9.057, 9.158], [2.109, 5.395, 8.442], [9.21, 6.662, 3.625], [2.901, 5.099, 3.981], [5.294, 7.716, 3.445], [10.199, 0.938, 10.281], [7.116, 10.514, 1.383], [10.415, 5.882, 10.405], [5.524, 7.103, 9.832], [10.807, 3.73, 5.245], [4.925, 2.698, 8.301], [8.237, 7.523, 7.168], [10.082, 10.39, 3.856], [1.92, 2.81, 10.941], [8.106, 0.324, 6.925], [1.764, 1.277, 3.285]], "O": [[5.136, 9.511, 2.131], [3.674, 5.824, 10.45], [0.041, 9.124, 7.154], [10.581, 4.354, 1.177], [11.444, 9.286, 1.942], [2.947, 2.068, 1.388], [9.278, 2.857, 6.937], [4.306, 4.787, 7.157], [8.204, 9.563, 5.859], [0.546, 3.346, 3.076], [6.777, 5.687, 11.428], [3.272, 3.025, 4.079], [4.211, 6.066, 1.832], [5.941, 1.222, 6.311], [5.695, 9.533, 4.968], [1.706, 6.646, 5.96], [9.968, 6.136, 5.951], [1.959, 7.902, 0.168], [1.704, 11.402, 7.384], [5.419, 0.716, 1.703], [7.571, 11.297, 3.974], [6.867, 8.242, 0.467], [9.098, 10.875, 8.831], [11.383, 1.971, 0.636], [0.929, 4.892, 10.374], [6.069, 6.736, 7.592], [0.131, 6.773, 8.338], [10.56, 1.059, 2.966], [9.153, 6.828, 1.0], [6.064, 10.178, 7.89], [0.717, 1.763, 5.694], [11.339, 5.713, 3.423], [5.697, 3.378, 1.912], [7.705, 8.223, 9.309], [9.166, 10.333, 0.131], [5.308, 4.734, 4.553], [6.57, 11.251, 10.564], [3.294, 1.819, 6.675], [4.448, 9.249, 10.154], [9.791, 3.408, 9.631], [1.027, 3.857, 6.886], [6.867, 4.163, 6.912], [4.157, 0.356, 8.956], [0.928, 10.622, 4.531], [2.438, 8.036, 3.126], [2.621, 3.06, 8.703], [2.442, 10.721, 1.801], [11.093, 8.223, 4.679], [8.48, 5.431, 8.662], [3.934, 0.323, 4.052], [10.135, 0.026, 5.895], [7.085, 6.543, 5.271], [8.729, 1.808, 0.957], [0.383, 10.705, 10.625], [10.506, 8.387, 10.326], [4.231, 6.855, 5.515], [7.817, 8.818, 3.389], [7.0, 6.26, 2.355], [1.732, 5.142, 1.595], [7.369, 2.415, 8.938], [0.461, 1.736, 8.784], [9.278, 3.461, 3.292], [4.514, 2.693, 10.602], [2.735, 9.023, 5.732], [3.161, 7.673, 7.971]], "Si": [[7.56, 6.863, 0.879], [3.034, 7.567, 6.369], [7.222, 9.821, 4.584], [0.294, 4.733, 2.222]], "W": [[10.047, 2.462, 1.922], [5.78, 5.44, 6.215], [1.575, 2.062, 7.336], [5.344, 10.614, 9.455], [8.543, 3.64, 8.381]]}}, "structure_relaxed_by_dft": {"cubic_cell_side_angstrom": 11.391, "positions_angstrom": {"Ga": [[1.374, 8.727, 4.34], [1.86, 8.831, 1.594], [0.315, 10.708, 6.332], [4.73, 2.186, 0.834], [4.077, 10.929, 2.342], [2.599, 6.036, 0.281], [11.366, 7.194, 6.445], [5.66, 5.067, 1.29], [8.851, 9.365, 9.873], [10.833, 9.543, 0.3]], "La": [[4.065, 10.964, 6.233], [5.348, 2.222, 4.083], [1.266, 9.056, 9.151], [2.172, 5.372, 8.364], [9.116, 6.508, 3.558], [2.892, 5.122, 3.91], [5.227, 7.658, 3.304], [10.05, 0.983, 10.242], [7.096, 10.491, 1.419], [10.407, 5.891, 10.364], [5.467, 7.19, 9.711], [10.729, 3.711, 5.245], [4.934, 2.715, 8.237], [8.27, 7.468, 7.116], [9.984, 10.249, 3.848], [1.907, 2.676, 10.868], [8.04, 0.354, 6.864], [1.693, 1.231, 3.268]], "O": [[5.079, 9.46, 2.054], [3.775, 5.794, 10.26], [0.056, 9.013, 7.153], [10.48, 4.381, 1.171], [11.375, 9.145, 1.971], [2.947, 1.918, 1.344], [9.214, 2.808, 6.884], [4.29, 4.757, 7.08], [8.122, 9.483, 5.839], [0.395, 3.222, 3.031], [6.75, 5.697, 11.241], [3.168, 3.014, 3.996], [4.128, 6.03, 1.688], [5.899, 1.223, 6.285], [5.612, 9.441, 4.92], [1.772, 6.569, 5.94], [9.942, 6.018, 5.942], [1.852, 7.77, 0.086], [1.71, 11.297, 7.367], [5.417, 0.744, 1.775], [7.501, 11.212, 3.962], [6.828, 8.248, 0.435], [9.017, 10.839, 8.775], [11.248, 1.98, 0.657], [1.188, 5.018, 10.511], [6.067, 6.731, 7.49], [0.156, 6.662, 8.321], [10.332, 1.024, 2.968], [9.11, 6.814, 0.954], [5.92, 10.089, 7.926], [0.708, 1.73, 5.668], [11.325, 5.627, 3.473], [5.651, 3.396, 1.899], [7.709, 8.153, 9.229], [9.118, 10.305, 0.161], [5.288, 4.675, 4.512], [6.452, 11.235, 10.564], [3.274, 1.82, 6.62], [4.235, 9.277, 10.159], [9.818, 3.439, 9.545], [0.983, 3.833, 6.899], [6.864, 4.14, 6.916], [4.041, 0.449, 8.921], [0.918, 10.538, 4.498], [2.456, 7.899, 3.104], [2.606, 3.043, 8.665], [2.387, 10.581, 1.764], [11.017, 8.124, 4.675], [8.46, 5.445, 8.63], [3.854, 0.304, 4.034], [10.066, 11.372, 5.861], [7.145, 6.423, 5.191], [8.592, 1.854, 0.922], [0.408, 10.686, 10.586], [10.463, 8.365, 10.252], [4.284, 6.836, 5.442], [7.755, 8.736, 3.36], [6.94, 6.22, 2.266], [1.755, 5.003, 1.667], [7.368, 2.413, 8.947], [0.465, 1.688, 8.772], [9.128, 3.535, 3.269], [4.501, 2.727, 10.534], [2.725, 8.973, 5.673], [3.238, 7.648, 7.912]], "Si": [[7.513, 6.848, 0.807], [3.087, 7.533, 6.31], [7.142, 9.728, 4.561], [0.285, 4.657, 2.232]], "W": [[9.903, 2.469, 1.945], [5.791, 5.421, 6.154], [1.565, 2.043, 7.309], [5.196, 10.614, 9.471], [8.51, 3.651, 8.326]]}}, "run_times": ["melt and quench on the learned potential PET-MAD-S 1.6 (with VASP's single points, to correct its pressure), 6 runs (97 to 102 atoms): 5,119 to 8,809 s each on 4 vCPUs (AMD EPYC, Intel Xeon).", "r²SCAN+rVV10 relaxation in VASP, 6 runs (97 to 102 atoms): 1,528 to 4,637 s each on 16 vCPUs (AMD EPYC).", "r²SCAN response to a field in VASP, 4 runs (99 to 102 atoms): 4,231 to 8,732 s each on 16 vCPUs (AMD EPYC).", "r²SCAN+rVV10 force constants in VASP, 4 runs (99 to 102 atoms): 2,482 to 5,078 s each on 16 vCPUs (AMD EPYC, Intel Xeon).", "r²SCAN+rVV10 elastic constants in VASP, 6 runs (97 to 102 atoms): 3,405 to 9,690 s each on 16 vCPUs (AMD EPYC).", "HSE06 levels in VASP, 4 runs (99 to 102 atoms): 513 to 1,253 s each on 16 vCPUs (AMD EPYC).", "r²SCAN optical spectrum in VASP, 4 runs (99 to 102 atoms): 1,418 to 2,580 s each on 16 vCPUs (AMD EPYC)."]}